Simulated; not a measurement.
{"formula": "BaPd4Sn2", "space_group": "I4/mcm", "property": "electric field gradients and quadrupole couplings", "method": {"name": "r²SCAN", "program": "our DFT code", "known_error": "In our tests on 74 crystals, 83 quadrupole couplings of various elements lay typically 10% from the measured ones, and within 25% four times in five, though small ones can be far off."}, "notes": ["The gradients are for atoms at rest. Vzz is the tensor's principal value of largest size. A coupling is the size of eQVzz/h, for the isotope's tabulated quadrupole moment Q (Stone, IAEA, INDC(NDS)-0833, 2021).", "Spin–orbit coupling is left out, which can move the gradients at and beside Sn. In our tests it moved some heavy elements' by next to nothing, and Bi's in Bi₂Se₃ by over half.", "The gradient at Pd is what is left of large parts that cancel. In our repeats of gradients over 0.3 × 10²¹ V/m² that passed our other checks, our DFT code's and VASP's sizes differed by over a quarter at 3 of 36 sites of Pd and 12 of 55 of Pt."], "caution": "Some of these results are doubtful; see the notes after them.", "structure": {"cell": {"a": 8.358, "c": 8.395}, "sites": [["Ba", "4a", 0, 0, 0.25], ["Pd", "16l", 0.1456, 0.6456, 0.1632], ["Sn", "8h", 0.3498, 0.8498, 0]], "relaxed_in": "r²SCAN", "starting_structure": "a calculated one from the Alexandria database"}, "values": {"sites": {"Ba": {"Vzz_1e21_V_per_m2": 18.8, "asymmetry": 0.0, "Vzz_axis": "along c", "isotope": "137Ba", "quadrupole_coupling_size_MHz": 107, "highest_NQR_line_MHz": 53.6}, "Pd": {"Vzz_1e21_V_per_m2": 5.58, "asymmetry": 1.0, "isotope": "105Pd", "quadrupole_coupling_size_MHz": 89.0, "highest_NQR_line_MHz": 23.6}, "Sn": {"Vzz_1e21_V_per_m2": -8.92, "asymmetry": 0.63}}}, "ground_state": {"method": "r²SCAN", "program": "our DFT code", "energy_above_hull_meV_per_atom": 0, "magnetic_order": "none"}, "notes_on_the_results": {"notes": ["At Pd and Sn, a coarser mesh of k-points may change the gradient by up to a quarter, or by 0.04 × 10²¹ V/m² where it is small.", "Where the asymmetry is near 1, Vzz's sign and axis say little."]}, "run_times": {"this_property": ["Our DFT code, r²SCAN single point with electric field gradients (14 atoms, 9×9×9 k-mesh): 16 s on 16 vCPUs (AMD EPYC).", "Our DFT code, r²SCAN single point with electric field gradients (14 atoms, 7×7×7 k-mesh): 28 s on 4 vCPUs (AMD EPYC).", "Together these used 6.1 vCPU-minutes."]}}